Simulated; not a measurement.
{"formula": "CaYAuS3", "space_group": "Cmcm", "property": "Bader charges", "method": {"name": "r²SCAN, with Bader's analysis of the density", "program": "our DFT code", "known_error": "In our tests on over 100 crystals, our DFT code's and VASP's mean charges of an element differed by 0.01 e in the median, and by about 0.3 e at most, in perchlorates, where our DFT code's match a calculation with all the electrons."}, "notes": ["A Bader charge is not an oxidation state: in a salt it's usually smaller, and in an alloy it also counts how the atoms share the space.", "Our own script averages the atoms' charges, and gives any maximum of the density on a bond between two like atoms of a non-metal or metalloid to those atoms.", "The values leave out spin–orbit coupling.", "The remaining notes are on the crystal's structure and ground state.", "The gap in r²SCAN is typically 20 to 30% too narrow, by our tests."], "structure": {"cell": {"a": 3.908, "b": 12.927, "c": 10.347}, "sites": [["Ca", "4c", 0, 0.2416, 0.25], ["Y", "4a", 0, 0, 0], ["Au", "4c", 0, 0.5287, 0.25], ["S", "4c", 0, 0.9011, 0.25], ["S", "8f", 0, 0.3561, 0.5616]], "relaxed_in": "r²SCAN", "starting_structure": "a calculated one from the Open Quantum Materials Database"}, "values": {"mean_charges_e": {"Ca": 1.56, "Y": 2.01, "Au": -0.15, "S": -1.14}, "mean_basin_volumes_Å3": {"Ca": 14.0, "Y": 14.2, "Au": 21.7, "S": 26.9}}, "ground_state": {"method": "r²SCAN", "program": "our DFT code", "energy_above_hull_meV_per_atom": 138, "magnetic_order": "none"}, "run_times": {"this_property": ["Our DFT code, r²SCAN single point with Bader charges (12 atoms, 180 k-points): 20 s on 4 vCPUs (AMD EPYC)."]}}